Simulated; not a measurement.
{"formula": "BaCd2AsP", "space_group": "P3m1", "property": "refractive index and optical absorption", "method": {"name": "r²SCAN+rVV10 by independent particles, moved to HSE06's gap, without excitons, local fields, phonons or spin–orbit coupling", "program": "dft", "known_error": "In our tests on 54 crystals with direct gaps over 1.2 eV, it missed the refractive index measured below the gap by 3% on average, while Abbe numbers were about a quarter too high, and absorption near the edge was often only half the measured."}, "notes": ["The onsets share the error of HSE06's gap. In our tests on 150 semiconductors to which it gave 1 to 4 eV, HSE06 missed the measured gap by 0.3 eV on average, and was up to about 1 eV too narrow in ionic ones."], "caution": "Some of these results are doubtful; see the notes after them.", "values": {"refractive_index_at_long_wavelengths": 3.24, "electronic_permittivity": 10.5, "refractive_index_at_589_nm": 3.9, "refractive_index_at_589_nm_by_polarisation": {"across c": 3.92, "along c": 3.85}, "birefringence_at_long_wavelengths": 0.098, "birefringence_at_589_nm": 0.071, "abbe_number": null, "onset_of_direct_absorption_at_1_per_μm_eV": 1.32, "onset_above_band_gap_eV": 0.12, "onset_of_direct_absorption_at_10_per_μm_eV": 2.18, "direct_absorption_at_589_nm_per_μm": 8.9, "efficiency_of_an_ideal_solar_cell_0.5_μm_thick_by_direct_absorption_percent": 30.2}, "structure": {"cell": {"a": 4.461, "c": 7.623}, "sites": [["Ba", "1a", 0, 0, 0], ["Cd", "1b", "1/3", "2/3", 0.3616], ["Cd", "1c", "2/3", "1/3", 0.6206], ["As", "1b", "1/3", "2/3", 0.7316], ["P", "1c", "2/3", "1/3", 0.2614]], "relaxed_in": "r²SCAN+rVV10", "starting_structure": "a calculated one from the Open Quantum Materials Database"}, "ground_state": {"method": "r²SCAN+rVV10", "program": "dft", "energy_above_hull_meV_per_atom": 3, "magnetic_order": "none"}, "notes_on_the_results": {"notes": ["Every transition is moved up by 0.28 eV, which makes the least direct gap 1.20 eV, as in HSE06. That is also its band gap.", "The transition across r²SCAN+rVV10's least direct gap, at Γ, is allowed: its Kane energy 2|p|²/m is 4.05 eV, as a mean over polarisations (6.1 across c and 0.00 along c). That is summed over the 2 transitions within about 0.03 eV of the lowest.", "Some polarisation reaches 1 per μm at 1.26 eV, and at 1.40 eV all of them do, a spread of 0.14 eV. By axis, it is first reached at 1.26 eV across c and 1.40 eV along c.", "Up to 8 eV, the mean ε₂, smoothed by 0.1 eV, has peaks of 14 at 2.7 eV and 15 at 3.8 eV.", "Light of 589 nm lies above the direct gap, so the index there is the real part of a complex one, which we haven't tested and which can change fast with the wavelength. The mean index rises by 0.6495 from 656 to 486 nm, for an Abbe number of 4.5, which doesn't count, since the crystal absorbs at or near those wavelengths.", "Sunlight (AM1.5G) offers 39.8 mA/cm² above the band gap of 1.20 eV, of which a film 500 nm thick on a mirror, with no reflection at its front, absorbs 36.1. With only the radiative loss of a perfect absorber with that gap, a film's efficiency would be 30.2%.", "Spin–orbit coupling, which is left out, narrows the band gap by 0.06 eV, and may move the onsets by as much.", "The remaining notes are on the crystal's structure and ground state.", "At its size, the gap in r²SCAN+rVV10 is typically 20 to 40% too narrow, by our tests, and can be under half the real one."]}, "run_times": {"this_property": ["HSE06 single point with band energies (5 atoms, 144 k-points, bands at 1 k-point): 21 s on 16 vCPUs (Intel Xeon).", "r²SCAN+rVV10 single point with independent-particle optics (5 atoms, 288 k-points, 65 bands, k·p interpolation between the k-points): 49 s on 4 vCPUs (Intel Xeon).", "r²SCAN+rVV10 single point with independent-particle optics (5 atoms, 288 k-points, 1 k-point for the optics, 14 empty bands): 37 s on 4 vCPUs (Intel Xeon).", "Together these used 11 vCPU-minutes."]}}